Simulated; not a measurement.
{"formula": "La6CoIn2N", "space_group": "P-1", "property": "Bader charges", "method": {"name": "r²SCAN, with Bader's analysis of the density", "program": "our DFT code", "known_error": "In our tests on over 100 crystals, our DFT code's and VASP's mean charges of an element differed by 0.01 e in the median, and by about 0.3 e at most, in perchlorates, where our DFT code's match a calculation with all the electrons."}, "notes": ["Sites are numbered by element in the order of the structure's list, and are given only where an element's atoms differ by 0.05 e or more.", "A Bader charge is not an oxidation state: in a salt it's usually smaller, and in an alloy it also counts how the atoms share the space.", "Our own script averages the atoms' charges, and gives any maximum of the density on a bond between two like atoms of a non-metal or metalloid to those atoms.", "Electrons between the atoms, as in an electride, count as an atom's unless the density has a maximum there."], "values": {"mean_charges_e": {"La": 1.18, "Co": -1.56, "In": -1.87, "N": -1.8}, "charges_of_unlike_sites_e": {"La1": 1.11, "La2": 1.32, "La3": 1.12}, "mean_basin_volumes_Å3": {"La": 26.6, "Co": 22.6, "In": 47.7, "N": 15.4}}, "structure": {"cell": {"a": 7.307, "b": 7.309, "c": 7.546, "alpha": 119.34, "beta": 118.82, "gamma": 89.94}, "sites": [["La", "2i", 0.2066, 0.7125, 0.9785], ["La", "2i", 0.272, 0.2504, 0.5444], ["La", "2i", 0.2868, 0.228, 0.0207], ["Co", "1a", 0, 0, 0], ["In", "2i", 0.2514, 0.7476, 0.5001], ["N", "1e", 0.5, 0.5, 0]], "relaxed_in": "r²SCAN", "starting_structure": "a calculated one from the Alexandria database"}, "ground_state": {"method": "r²SCAN", "program": "our DFT code", "energy_above_hull_meV_per_atom": 108, "magnetic_order": "none"}, "run_times": {"this_property": ["Our DFT code, r²SCAN single point with Bader charges (10 atoms, 7×7×7 k-mesh): 40 s on 16 vCPUs (Intel Xeon)."]}}